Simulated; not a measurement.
{"formula": "NaNd(SO4)2", "space_group": "P-1", "property": "relaxed structure and formation energy", "method": {"name": "r²SCAN", "program": "our DFT code", "known_error": "On compounds of trivalent lanthanides with 4f in the core in our tests, it missed measured volumes by 1.5% and five formation enthalpies by 0.1 eV per atom on average. Its competing phases and elements may have used one too. Put on one zero, their energies agreed within 0.13 meV per atom in nine of ten, but about one magnetic run in fifty ended in another state."}, "notes": ["A learned potential took the relaxation's first steps, and DFT finished it. No distortion of lower symmetry was looked for, except any that an order of spins or orbitals brings, so the crystal may be unstable against one.", "The hull is built from a list of measured and predicted phases of these elements, in the same method. Most of those were relaxed by a learned potential and then loosely by DFT, which in a few left the potential's cell as it was.", "A label such as S1 counts that element's sites, in the structure's order.", "Nd is calculated as trivalent, with its 4f electrons held in the core, so their moment and levels are left out. Its PAW file is pslibrary's, regenerated with an added f projector that was set by agreement with VASP.", "Holding 4f in the core leaves false steps in formation energy from one lanthanide to the next. In our tests against measurement, and relative to La₂O₃, the sesquioxides in plain r²SCAN are bound too weakly by 0.4 eV for each Pr, 0.25 for Nd and 0.1 for Sm, and too strongly by up to 0.1 for Tb to Er and 0.2 for Tm. Gd's and Lu's, with 4f in the valence, are 0.15 and 0.2 too weak on that scale. The steps are smaller in alloys. The energy above the hull mostly cancels these steps. A frozen 4f shell overstates the lanthanides' contraction. In our r²SCAN tests against measured cells, insulators' volumes were typically 2% too large with Pr or Nd and 1 to 2% too small with Dy to Tm, against 0.5% too large with Y, La or Lu.", "The gap in r²SCAN is usually too narrow, but the 4f levels that are left out, above all Pr's and Tb's, can really lie inside a wide gap, and make the real one narrower still."], "values": {"formation_energy_eV_per_atom": -2.238, "energy_above_hull_meV_per_atom": 0, "band_gap_eV": 6.31, "gap_is_direct": false, "least_direct_gap_eV": 6.43, "density_g_per_cm3": 3.89, "volume_Å3_per_atom": 12.78, "magnetic_order_without_4f_moments": "none", "dimensions_of_bonding": 3, "is_polar": false, "nearest_neighbours_Å": {"S–O": 1.47, "Na–O": 2.39, "Nd–O": 2.4}, "neighbours": {"Na": "8 O (7 at 2.39 to 2.73 and 1 at 3.14 Å) [1 more O at 3.48 Å]", "Nd": "9 O at 2.40 to 2.64 Å", "S1 and S2": "4 O at 1.47 to 1.50 Å", "O1": "1 S at 1.48 Å, 2 Na at 2.50 and 3.14 Å and 1 Nd at 2.53 Å", "O2, O3, O4, O6 and O7": "1 S at 1.47 to 1.48 Å, 1 Na at 2.39 to 2.61 Å and 1 Nd at 2.41 to 2.64 Å", "O5": "1 S at 1.50 Å and 2 Nd at 2.51 and 2.57 Å", "O8": "1 S at 1.47 Å, 1 Nd at 2.40 Å and 1 Na at 2.73 Å"}, "shortest_distances_of_other_pairs_Å": {"Na–S": 3.13, "Na–Nd": 3.97}, "lowest_mixture_of_other_formulas": [{"formula": "Nd2(SO4)3", "space_group": "C2/c", "share_of_atoms": 0.708, "formation_energy_eV_per_atom": -2.309, "structure_is_from": "the Materials Project"}, {"formula": "Na2SO4", "space_group": "Fddd", "share_of_atoms": 0.292, "formation_energy_eV_per_atom": -1.969, "structure_is_from": "the Materials Project"}], "energy_above_that_mixture_meV_per_atom": -29}, "measured": ["Measured at an unlisted temperature: a = 6.343 Å, b = 6.950 Å, c = 7.215 Å, α = 98.95°, β = 96.30° and γ = 90.93° (Sirotinkine et al., Journal of the Less-Common Metals 58, 101, 1978; COD 1530778). The relaxed volume is 1.7% smaller. In the measured cell, the relaxed fractional coordinates put every atom within 0.10 Å of its measured place.", "Measured: density 3.85 g/cm³ (pycnometry).", "Measured: volume 13.00 Å³/atom (diffraction)."], "structure": {"cell": {"a": 6.313, "b": 6.952, "c": 7.123, "alpha": 99.05, "beta": 96.35, "gamma": 90.7}, "sites": [["Na", "2i", 0.0595, 0.193, 0.2876], ["Nd", "2i", 0.3618, 0.6947, 0.2048], ["S", "2i", 0.1323, 0.3177, 0.7856], ["S", "2i", 0.4361, 0.7873, 0.7144], ["O", "2i", 0.0023, 0.1608, 0.8406], ["O", "2i", 0.0175, 0.5268, 0.2494], ["O", "2i", 0.247, 0.2458, 0.621], ["O", "2i", 0.2856, 0.7927, 0.5404], ["O", "2i", 0.3026, 0.393, 0.9445], ["O", "2i", 0.3115, 0.794, 0.879], ["O", "2i", 0.4108, 0.0446, 0.2535], ["O", "2i", 0.4399, 0.391, 0.3126]], "relaxed_in": "r²SCAN", "before_relaxation": {"source": "a measured one from the Crystallography Open Database", "space_group": "P-1", "cell": {"a": 6.343, "b": 6.95, "c": 7.215, "alpha": 98.95, "beta": 96.3, "gamma": 90.93}, "sites": [["Na", "2i", 0.0723, 0.1922, 0.2826], ["Nd", "2i", 0.3621, 0.6951, 0.2047], ["S", "2i", 0.1291, 0.318, 0.7852], ["S", "2i", 0.4419, 0.7871, 0.7144], ["O", "2i", 0.001, 0.1614, 0.8412], ["O", "2i", 0.0104, 0.5287, 0.2463], ["O", "2i", 0.2421, 0.2383, 0.6254], ["O", "2i", 0.2938, 0.7943, 0.5396], ["O", "2i", 0.3035, 0.3947, 0.9476], ["O", "2i", 0.3123, 0.7952, 0.881], ["O", "2i", 0.4064, 0.0441, 0.253], ["O", "2i", 0.4384, 0.3916, 0.311]]}}, "notes_on_the_results": {"notes": ["Through its 8 O, Na shares edges with 1 Na, 3 Nd and 2 S, and corners with 2 Nd and 4 S. Through its 9 O, Nd shares edges with 3 Na, 1 Nd and 2 S, and corners with 2 Na and 5 S. Through its 4 O, S1 shares edges with 2 Nd, and corners with 4 Na and 1 Nd. Through its 4 O, S2 shares edges with 2 Na, and corners with 4 Nd.", "The formation energy is relative to bcc Na, double hcp Nd, orthorhombic S₈ and O₂ molecules.", "Another structure of this formula, one from the Materials Project in space group P-1 too, lies 2 meV per atom above the crystal, which counts as a tie, and its volume is about 5% smaller.", "The relaxed crystal is itself among the listed phases, one from the Materials Project, and the Materials Project or the COD lists a sample in its space group.", "No moments survive from a start with parallel spins.", "The band gap is indirect, from the zone-boundary point k = (0.5, −0.5, 0) to the zone-boundary point k = (0, 0.5, −0.5). The least direct gap lies at a point near k = (0.05, −0.5, 0.37). Here k is in the reciprocal axes of the conventional cell."]}, "run_times": {"relaxation_and_ground_state": ["The learned potential PET-OMat, first guess at the structure, which DFT may not use (24 atoms): 13 s on 4 vCPUs (AMD EPYC).", "Our DFT code, r²SCAN single point, 2 runs (24 atoms): 9 s (36 k-points, spin-polarised) and 14 s (144 k-points) on 16 vCPUs (AMD EPYC).", "Our DFT code, r²SCAN relaxation (24 atoms, 36 k-points, 6 steps): 10 s on 16 vCPUs (AMD EPYC).", "Our DFT code, r²SCAN single point with band energies, 3 runs (24 atoms, 36 k-points): from 6 s (bands at 15 k-points) to 22 s (bands at 102 k-points) on 16 vCPUs, summing to 37 s.", "Together these used 20 vCPU-minutes."]}}